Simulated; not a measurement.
{"formula": "Pa2NpO7", "space_group": "R-3m", "property": "orbital make-up of the electronic states", "method": {"name": "r²SCAN, with Löwdin's projections of the states", "program": "our DFT code", "known_error": "In our tests on 61 crystals, our DFT code and VASP agreed within 0.05 eV on a centre and 1 point on a share nine times in ten, but another choice of orbitals often changes a share by 10 to 60% of itself, and typically moves a centre by 0.1 eV, or by 0.3 for an early metal's d and 0.7 for a metal's p."}, "notes": ["Our DFT code projects the states on free atoms' orbitals, made orthogonal by Löwdin's method, and our own script averages over energy, so counts and shares are approximate.", "A shell's centre is the mean energy of the middle 80% of its filled states, over all its element's atoms, and its marks are the means around their 10% and 90% points. Its count includes its share of the bonds, so a formally empty shell has one too.", "What a shell has below the lowest energy that is counted, as in the 2s bands of N, O and F, is left out, so its count can be short.", "Energies are from the valence-band top, and states are counted down to −12 eV. A shell may have gaps between its marks, so its centre is a mean and needn't be a level. Weight in a distant band can pull a mark far out, and the centre too.", "In reality the 5f states of Pa and Np are much changed by spin–orbit coupling and by correlation, which are left out, so their figures are only a rough guide.", "The shares of the highest filled and the lowest empty state are means over any states that are degenerate with them. Those within 0.3 eV can differ, since a flatter band nearby can outweigh that state.", "The rest of the states lies in shells that aren't named, such as most elements' outer s, or in no orbital, as between the atoms. Most metals' empty p shells aren't projected on, so their neighbours' counts and shares take in part of that weight.", "The d shells of Pa and Np are wide enough to take in part of the neighbours' states, so their weight in the filled states can be too high.", "The remaining notes are on the crystal's structure and ground state.", "Few compounds of Pa have been made, so a missing competing phase is likelier than usual.", "A partly filled 5f shell has several states in r²SCAN, and a calculation can end in one that is up to 0.1 eV per atom above the lowest, with another gap and another ranking of the magnetic orders.", "The ground state's moments on neptunium are the spins alone, without the orbital moments that spin–orbit coupling brings. The real moments on neptunium, and their order, may be quite different, or they may vanish.", "r²SCAN puts the filled 5f levels of neptunium too high and the empty ones too low, so the real gap may be much wider than r²SCAN's, as it was by 1.5 to 2 eV in our tests of three dioxides.", "r²SCAN can choose the wrong magnetic order, or give one to a crystal that really has none."], "caution": "The crystal's structure or ground state is in some doubt; see the notes after the results.", "values": {"filled_shells": {"Pa 6d": {"electrons_per_atom": 1.5, "centre_eV": -4.48, "lower_mark_eV": -5.7, "upper_mark_eV": -2.6}, "Pa 5f": {"electrons_per_atom": 1.4, "centre_eV": -2.97, "lower_mark_eV": -4.6, "upper_mark_eV": -1.9}, "Np 6d": {"electrons_per_atom": 1.3, "centre_eV": -4.64, "lower_mark_eV": -5.7, "upper_mark_eV": -3.0}, "Np 5f": {"electrons_per_atom": 3.8, "centre_eV": -0.77, "lower_mark_eV": -3.6, "upper_mark_eV": -0.1}, "O 2p": {"electrons_per_atom": 4.6, "centre_eV": -3.43, "lower_mark_eV": -5.3, "upper_mark_eV": -1.9}}, "shares_within_0.3_eV_of_the_valence_band_top_percent": {"Np 5f": 89, "O 2p": 8, "Pa 5f": 2, "the rest": 1}, "shares_within_0.3_eV_of_the_conduction_band_bottom_percent": {"Np 5f": 85, "Pa 5f": 8, "O 2p": 4, "Pa 6d": 1, "Np 6d": 1, "the rest": 1}, "shares_of_the_highest_filled_state_percent": {"Np 5f": 82, "O 2p": 12, "Pa 5f": 4, "the rest": 1}, "shares_of_the_lowest_empty_state_percent": {"Np 5f": 91, "Pa 5f": 5, "O 2p": 2, "Pa 6d": 2, "the rest": 1}, "other_spins_edge_below_the_valence_band_top_eV": 1.33, "other_spins_edge_above_the_conduction_band_bottom_eV": 0.77, "top_and_bottom_have_opposite_spins": false}, "structure": {"cell": {"a": 3.865, "c": 31.356}, "sites": [["Pa", "6c", 0, 0, 0.4334], ["Np", "3a", 0, 0, 0], ["O", "3b", 0, 0, 0.5], ["O", "6c", 0, 0, 0.0733], ["O", "6c", 0, 0, 0.2211], ["O", "6c", 0, 0, 0.3584]], "relaxed_in": "r²SCAN", "starting_structure": "a calculated one from the Alexandria database"}, "ground_state": {"method": "r²SCAN", "program": "our DFT code", "energy_above_hull_meV_per_atom": 1, "magnetic_order": "ferromagnetic", "kind_of_order_is_decided_in_this_method": false}, "notes_on_the_results": {"notes": ["The remaining notes are on the crystal's structure and ground state.", "The magnetic order is undecided, since the lowest states are too close to rank with confidence."]}, "run_times": {"this_property": ["Our DFT code, r²SCAN single point with density of states (10 atoms, 8×8×8 k-mesh, 17×17×17 k-mesh for the density of states, spin-polarised): 66 s on 16 vCPUs (Intel Xeon)."]}}